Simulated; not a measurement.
{"formula": "CaAcPS", "space_group": "R3m", "property": "band gap", "method": {"name": "HSE06, without phonons or spin–orbit coupling, but for the values that name the coupling", "program": "dft", "known_error": "In our tests on 150 semiconductors to which it gave 1 to 4 eV, HSE06 missed the measured gap by 0.3 eV on average, and was up to about 1 eV too narrow in ionic ones."}, "notes": ["The change that spin–orbit coupling makes to the gap is from HSE06 made self-consistent with it.", "Coordinates of k are in the reciprocal axes of the conventional cell."], "values": {"band_gap_eV": 1.58, "gap_type": "indirect", "valence_top_at": "Γ", "conduction_bottom_at": "zone-boundary point k = (0, 0.5, 1)", "least_direct_gap_eV": 1.88, "least_direct_gap_at": "zone-boundary point k = (0, 0.5, 1)", "band_gap_with_spin_orbit_eV": 1.54, "least_direct_gap_with_spin_orbit_eV": 1.85}, "structure": {"cell": {"a": 4.3, "c": 20.548}, "sites": [["Ca", "3a", 0, 0, 0], ["Ac", "3a", 0, 0, 0.4944], ["P", "3a", 0, 0, 0.7455], ["S", "3a", 0, 0, 0.252]], "relaxed_in": "r²SCAN+rVV10", "starting_structure": "a calculated one from the Alexandria database"}, "ground_state": {"method": "r²SCAN+rVV10", "program": "dft", "energy_above_hull_meV_per_atom": 91, "band_gap_eV": 1.2, "band_gap_with_spin_orbit_eV": 1.17, "magnetic_order": "none"}, "run_times": {"this_property": ["HSE06 single point with band energies (4 atoms, 196 k-points, bands at 2 k-points): 2.2 min on 16 vCPUs (Intel Xeon).", "HSE06 single point (4 atoms, 32 k-points): 8 s on 16 vCPUs (Intel Xeon).", "HSE06+SOC single point (4 atoms, 32 k-points): 52 s on 16 vCPUs (Intel Xeon).", "Together these used 51 vCPU-minutes."]}}